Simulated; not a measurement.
{"formula": "LiMnFeF6", "space_group": "P321", "property": "a calculation that gave no result", "of": {"calculation": "magnetocrystalline anisotropy", "settings": {"functional": "r2SCAN", "self-consistent": false}}, "method": {"name": "magnetocrystalline anisotropy, for the crystal as relaxed in r²SCAN+U (U = 1.7 eV on Mn and 2.5 eV on Fe)", "program": "dft"}, "notes": ["The remaining notes are on the crystal's structure and ground state.", "In our tests on five chlorides and bromides, the gap in r²SCAN with a U was up to 1.5 eV too narrow. We have tested no fluoride, whose gap may be several eV too narrow.", "r²SCAN+U can choose the wrong magnetic order, or give one to a crystal that really has none."], "caution": "The crystal's structure or ground state is in some doubt; see the notes after the results.", "structure": {"cell": {"a": 8.715, "c": 4.721}, "sites": [["Li", "3e", 0.2959, 0, 0], ["Mn", "3f", 0.6367, 0, 0.5], ["Fe", "1b", 0, 0, 0.5], ["Fe", "2d", "1/3", "2/3", 0.9997], ["F", "6g", 0.0993, 0.8849, 0.7271], ["F", "6g", 0.1213, 0.5415, 0.7697], ["F", "6g", 0.2213, 0.7689, 0.2265]], "relaxed_in": "r²SCAN+U (U = 1.7 eV on Mn and 2.5 eV on Fe)", "starting_structure": "a calculated one from the Materials Project"}, "ground_state": {"method": "r²SCAN+U", "program": "dft", "energy_above_hull_meV_per_atom": 12, "magnetic_order": "ferrimagnetic"}, "notes_on_the_results": {"notes": ["The anisotropy is not settled, since the spins' response to spin–orbit coupling comes out unstable. An unstable response may be the method's fault, or the calculated collinear order may be no minimum.", "The remaining notes are on the crystal's structure and ground state.", "The crystal lies 12 meV per atom above another structure of this formula, one from the Materials Project in space group P321 too but with its atoms arranged differently."]}, "run_times": {"this_calculation": ["r²SCAN single point with force-theorem magnetic anisotropy, stopped by an error, 3 runs (27 atoms, 36 k-points, spin-polarised): 77 to 90 s each on 16 vCPUs (AMD EPYC), summing to 4.1 min."]}}